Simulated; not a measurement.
{"formula": "PuS2Cl2", "space_group": "C2/m", "property": "altermagnetism and spin splitting", "method": {"name": "r²SCAN+rVV10", "program": "dft", "known_error": "Its classing of a given order agreed with a second analysis for all 137 antiferromagnets in our tests, so it is as sure as the calculated order and structure."}, "notes": ["These values belong to the calculated collinear order, which may well not be the real one, and another order would have others.", "The values leave out spin–orbit coupling.", "The remaining notes are on the crystal's structure and ground state.", "A partly filled 5f shell has several states in r²SCAN, and a calculation can end in one that is up to 0.1 eV per atom above the lowest, with another gap and another ranking of the magnetic orders.", "The moments on plutonium are the spins alone, without the orbital moment, which opposes the spin and is usually as large or larger. The real moments on plutonium, and their order, may be quite different, or they may vanish. With five 5f electrons plutonium's real moment is about 1 μB at most, and with six it is zero, so a larger spin here doesn't mean a larger real moment.", "r²SCAN puts the filled 5f levels of plutonium too high and the empty ones too low, so the real gap may be much wider than r²SCAN's, as it was by 1.5 to 2 eV in our tests of three dioxides.", "r²SCAN+rVV10 can choose the wrong magnetic order, or give one to a crystal that really has none."], "caution": "The crystal's structure or ground state is in some doubt; see the notes after the results.", "structure": {"cell": {"a": 6.846, "b": 12.557, "c": 6.69, "beta": 113.5}, "sites": [["Pu", "4g", 0, 0.1505, 0], ["S", "4i", 0.13, 0, 0.3277], ["S", "4i", 0.3233, 0, 0.1619], ["Cl", "8j", 0.2718, 0.3011, 0.2453]], "relaxed_in": "r²SCAN+rVV10", "starting_structure": "a calculated one from the Alexandria database"}, "values": {"is_altermagnet": false, "largest_spin_moment_within_a_sphere_μB": 4.11}, "ground_state": {"method": "r²SCAN+rVV10", "program": "dft", "energy_above_hull_meV_per_atom": 51, "magnetic_order": "antiferromagnetic", "kind_of_order_is_decided_in_this_method": false}, "notes_on_the_results": {"notes": ["In the calculated order, spins are parallel out to 3.78 Å, and opposed in half of the Pu–Pu pairs at 4.24 Å. The real crystal's pattern can be another.", "It isn't an altermagnet, since a translation takes one spin's atoms to the other's, which makes the two spins' bands the same at every k-point. None of the orders that were searched is one.", "The remaining notes are on the crystal's structure and ground state.", "The magnetic order is undecided, since the lowest states are too close to rank with confidence.", "The gap depends on the order: in r²SCAN+rVV10 and on the same k-points, another state, with a net moment of 4.0 μB per formula unit, has a gap that is 0.10 eV narrower."]}}